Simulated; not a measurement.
{"formula": "Ba3NiNb2O9", "space_group": "P-3m1", "property": "Bader charges", "method": {"name": "r²SCAN+U (U = 2.4 eV on Ni), with Bader's analysis of the density", "program": "our DFT code", "known_error": "In our tests on over 100 crystals, our DFT code's and VASP's mean charges of an element differed by 0.01 e in the median, and by about 0.3 e at most, in perchlorates, where our DFT code's match a calculation with all the electrons."}, "notes": ["Sites are numbered by element in the order of the structure's list, and are given only where an element's atoms differ by 0.05 e or more.", "A Bader charge is not an oxidation state: in a salt it's usually smaller, and in an alloy it also counts how the atoms share the space.", "Our own script averages the atoms' charges, and gives any maximum of the density on a bond between two like atoms of a non-metal or metalloid to those atoms.", "The remaining notes are on the crystal's structure and ground state.", "In our tests on oxides of divalent Mn or Ni, the gap in r²SCAN with a U was mostly too narrow, by up to 1.8 eV.", "r²SCAN+U can choose the wrong magnetic order, or give one to a crystal that really has none."], "values": {"mean_charges_e": {"Ba": 1.59, "Ni": 1.37, "Nb": 2.8, "O": -1.31}, "charges_of_unlike_sites_e": {"O1": -1.35, "O2": -1.28}, "mean_basin_volumes_Å3": {"Ba": 21.2, "Ni": 8.9, "Nb": 8.9, "O": 12.6}}, "structure": {"cell": {"a": 5.767, "c": 7.084}, "sites": [["Ba", "1a", 0, 0, 0], ["Ba", "2d", "1/3", "2/3", 0.3356], ["Ni", "1b", 0, 0, 0.5], ["Nb", "2d", "1/3", "2/3", 0.8214], ["O", "3e", 0.5, 0, 0], ["O", "6i", 0.1714, 0.8286, 0.6741]], "relaxed_in": "r²SCAN+U (U = 2.4 eV on Ni)", "starting_structure": "a calculated one from the Open Quantum Materials Database"}, "ground_state": {"method": "r²SCAN+U", "program": "our DFT code", "energy_above_hull_meV_per_atom": 0, "magnetic_order": "antiferromagnetic"}, "run_times": {"this_property": ["Our DFT code, r²SCAN+U single point with Bader charges (30 atoms, 144 k-points, spin-polarised): 31 s on 16 vCPUs (AMD EPYC)."]}}